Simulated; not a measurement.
{"formula": "ScCoIrSn", "space_group": "F-43m", "property": "relaxed structure and formation energy", "method": {"name": "r²SCAN", "program": "our DFT code", "known_error": "On magnetic metals in our tests, it missed measured formation enthalpies by 0.08 eV per atom and volumes by 2% on average. Its competing phases and elements may have used any of our builds. Put on one zero, their energies agreed within 0.13 meV per atom in nine of ten, but about one magnetic run in fifty ended in another state."}, "notes": ["A learned potential took the relaxation's first steps, and DFT finished it. No distortion of lower symmetry was looked for, except any that an order of spins or orbitals brings, so the crystal may be unstable against one.", "The values with spin–orbit coupling rest on a further run, with no atom moved and the spins started along c. All the others leave it out. In our tests on six compounds, our DFT code and VASP differed by 0.01 eV per atom on average in the coupling's effect on the formation energy.", "The hull is built from a list of measured and predicted phases of these elements, in the same method. Most of those were relaxed by a learned potential and then loosely by DFT, which in a few left the potential's cell as it was.", "In our tests the cohesive energies of 22 transition metals missed by 0.4 eV per atom on average, and a compound carries its elements' errors in proportion.", "The states at the Fermi level are averaged over about 0.1 eV.", "Our list of phases has no other structure of this formula, so none was compared.", "r²SCAN puts the magnetic metals Cr, Fe and Co too low in energy beside many of their compounds, so one that has been made can seem unstable, most of all where that element is among its competing phases. In our tests, the formation energies of CoSb, Co₂P, Zr₂Co, HfCo₂, FeGe, FeSi and Cr₃Si lay about 0.1 to 0.2 eV per atom above measured ones, but those of Pt's alloys with Cr or Fe (CrPt₃, FePt, FePt₃ and Fe₃Pt) lay about as far below. r²SCAN puts grey tin, the reference for Sn, about 0.1 eV per atom too far below white tin, the metal (against the real difference in Mehl et al., arXiv:2010.07168). So a metal's formation energy can be about 0.1 eV too high for each Sn atom, as our fit to measured intermetallics also finds, with a wide scatter. That changes its energy above the hull only where elemental Sn is a competing phase.", "r²SCAN can give a metal moments that are too large, or that the real one lacks, and can choose the wrong order."], "values": {"formation_energy_eV_per_atom": -0.605, "energy_above_hull_meV_per_atom": 42, "cohesive_energy_eV_per_atom": 5.39, "band_gap_eV": 0.0, "states_at_fermi_level_per_eV_per_atom": 0.27, "unenhanced_sommerfeld_coefficient_mJ_per_K2_per_mol_of_atoms": 0.63, "density_g_per_cm3": 10.73, "volume_Å3_per_atom": 16.05, "magnetic_order": "antiferromagnetic", "kind_of_order_is_decided_in_this_method": true, "net_moment_μB_per_formula_unit": 0.0, "formation_energy_with_spin_orbit_eV_per_atom": -0.591, "band_gap_with_spin_orbit_eV": 0.0, "states_at_fermi_level_with_spin_orbit_per_eV_per_atom": 0.27, "dimensions_of_bonding": 3, "is_polar": false, "nearest_neighbours_Å": {"Co–Sn": 2.75, "Sc–Co": 2.75, "Sc–Ir": 2.75}, "neighbours": {"Sc": "4 Co at 2.75 Å, 4 Ir at 2.75 Å and 6 Sn at 3.18 Å", "Co": "4 Sn at 2.75 Å, 4 Sc at 2.75 Å and 6 Ir at 3.18 Å", "Ir": "4 Sc at 2.75 Å, 4 Sn at 2.75 Å and 6 Co at 3.18 Å", "Sn": "4 Co at 2.75 Å, 4 Ir at 2.75 Å and 6 Sc at 3.18 Å"}, "lowest_mixture_of_other_formulas": [{"formula": "ScIrSn", "space_group": "P-62m", "share_of_atoms": 0.75, "formation_energy_eV_per_atom": -0.862, "structure_is_by_analogy": true}, {"formula": "Co", "share_of_atoms": 0.25}], "energy_above_that_mixture_meV_per_atom": 42}, "structure": {"cell": {"a": 6.356}, "sites": [["Sc", "4a", 0, 0, 0], ["Co", "4c", 0.25, 0.25, 0.25], ["Ir", "4d", 0.75, 0.75, 0.75], ["Sn", "4b", 0.5, 0.5, 0.5]], "relaxed_in": "r²SCAN", "before_relaxation": {"source": "a calculated one from the Open Quantum Materials Database", "space_group": "F-43m", "cell": {"a": 6.37}, "sites": [["Sc", "4a", 0, 0, 0], ["Co", "4c", 0.25, 0.25, 0.25], ["Ir", "4d", 0.75, 0.75, 0.75], ["Sn", "4b", 0.5, 0.5, 0.5]]}}, "notes_on_the_results": {"notes": ["The formation energy is relative to hcp Sc (ferromagnetic in r²SCAN, unlike the real metal; the moments lower that metal by about 40 meV per Sc atom), ferromagnetic fcc Co (lower in r²SCAN than its usual form), fcc Ir and grey Sn.", "Its electrons could fill whole bands, but these overlap the next by at least 1.73 eV."]}, "run_times": {"relaxation_and_ground_state": ["The learned potential PET-OMat, first guess at the structure, which DFT may not use (4 atoms): 11 s on 4 vCPUs (AMD EPYC).", "Our DFT code, r²SCAN single point, 8 runs: from 6 s (4 atoms, 5×5×5 k-mesh, spin-polarised) to 57 s (8 atoms, 720 k-points, spin-polarised) on 4 vCPUs (Intel Xeon), summing to 3.0 min.", "Our DFT code, r²SCAN relaxation (4 atoms, 9×9×9 k-mesh, spin-polarised, 4 steps): 25 s on 4 vCPUs (Intel Xeon).", "Our DFT code, r²SCAN relaxation, 2 runs (spin-polarised, 4 steps): 11 s (4 atoms, 15×15×15 k-mesh) and 26 s (8 atoms, 720 k-points) on 16 vCPUs (Intel Xeon).", "Our DFT code, r²SCAN single point with band energies (8 atoms, 720 k-points, bands at 186 k-points, spin-polarised): 75 s on 16 vCPUs (Intel Xeon).", "Our DFT code, r²SCAN single point with density of states (8 atoms, 245 k-points, 1,960-point k-mesh for the density of states, spin-polarised): 27 s on 16 vCPUs (Intel Xeon).", "Our DFT code, r²SCAN+SOC single point with density of states (8 atoms, 245 k-points, 1,960-point k-mesh for the density of states): 23 s on 16 vCPUs (Intel Xeon).", "Together these used 58 vCPU-minutes."]}}